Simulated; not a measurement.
{"formula": "Sr2CaPd", "space_group": "Cmcm", "property": "relaxed structure and formation energy", "method": {"name": "r²SCAN", "program": "dft", "known_error": "On layered and molecular crystals in our tests, it missed measured formation enthalpies by 0.09 eV per atom on average, and without dispersion forces made volumes 4% too large. Its competing phases and elements may have used any of our builds. Put on one zero, their energies agreed within 0.13 meV per atom in nine of ten, but about one magnetic run in fifty ended in another state."}, "notes": ["A learned potential took the relaxation's first steps, and DFT finished it. No distortion of lower symmetry was looked for, except any that an order of spins or orbitals brings, so the crystal may be unstable against one.", "The hull is built from a list of measured and predicted phases of these elements, in the same method. Most of those were relaxed by a learned potential and then loosely by DFT, which in a few left the potential's cell as it was.", "In our tests the cohesive energies of 22 transition metals missed by 0.4 eV per atom on average, and a compound carries its elements' errors in proportion.", "The states at the Fermi level are averaged over about 0.1 eV.", "The formation energy is relative to fcc Sr (ferromagnetic in r²SCAN, unlike the real metal; the moments lower that metal by about 8 meV per Sr atom), fcc Ca and fcc Pd (ferromagnetic in r²SCAN, unlike the real metal; the moments lower that metal by about 10 meV per Pd atom)."], "caution": "Some of these results are doubtful; see the notes after them.", "values": {"formation_energy_eV_per_atom": -0.358, "energy_above_hull_meV_per_atom": 29, "cohesive_energy_eV_per_atom": 2.8, "band_gap_eV": 0.0, "states_at_fermi_level_per_eV_per_atom": 0.51, "unenhanced_sommerfeld_coefficient_mJ_per_K2_per_mol_of_atoms": 1.19, "density_g_per_cm3": 3.61, "volume_Å3_per_atom": 37.03, "magnetic_order": "none", "dimensions_of_bonding": 2, "is_polar": false, "nearest_neighbours_Å": {"Ca–Pd": 2.9, "Sr–Pd": 3.22}, "neighbours": {"Sr": "3 Pd (2 at 3.22 and 1 at 3.55 Å), 6 Sr at 3.70 to 4.22 Å and 3 Ca (2 at 3.95 and 1 at 4.08 Å)", "Ca": "2 Pd at 2.90 Å (92° apart) and 4 Sr at 3.95 Å", "Pd": "2 Ca at 2.90 Å (92° apart) and 6 Sr (4 at 3.22 and 2 at 3.55 Å)"}, "lowest_mixture_of_other_formulas": [{"formula": "Sr4Pd", "space_group": "I4/mmm", "share_of_atoms": 0.5, "formation_energy_eV_per_atom": -0.294, "structure_is_from": "OQMD"}, {"formula": "Ca7Pd3", "space_group": "Pnma", "share_of_atoms": 0.357, "formation_energy_eV_per_atom": -0.503, "structure_is_by_analogy": true}, {"formula": "Sr7Pd3", "space_group": "Pnma", "share_of_atoms": 0.143, "formation_energy_eV_per_atom": -0.425, "structure_is_by_analogy": true}], "energy_above_that_mixture_meV_per_atom": 29}, "structure": {"cell": {"a": 4.171, "b": 13.822, "c": 10.277}, "sites": [["Sr", "8f", 0, 0.1434, 0.07], ["Ca", "4c", 0, 0.4065, 0.25], ["Pd", "4c", 0, 0.7604, 0.25]], "relaxed_in": "r²SCAN", "before_relaxation": {"source": "a calculated one from the Alexandria database", "space_group": "Cmcm", "cell": {"a": 4.197, "b": 13.699, "c": 10.224}, "sites": [["Sr", "8f", 0, 0.1431, 0.0677], ["Ca", "4c", 0, 0.4104, 0.25], ["Pd", "4c", 0, 0.7608, 0.25]]}}, "notes_on_the_results": {"notes": ["The strongest bonds, judged by their lengths, form layers, and the shortest contact between those is Sr–Sr at 4.22 Å.", "Another structure of this formula, one from Alexandria in space group Pnma, lies 9 meV per atom below the crystal. That structure has a formation energy of −0.367 eV per atom and 36.7 Å³ per atom, and is listed with 16 atoms in its primitive cell. On its own mesh of k-points, that structure's gap is zero in r²SCAN.", "No moments survive from a start with parallel spins.", "The Sr–Sr contact of 4.22 Å isn't counted as a bond, but is at most 5% longer than the bonds in Sr metal, so the crystal's bonding may well be three-dimensional after all."]}, "run_times": {"relaxation_and_ground_state": ["The learned potential PET-MAD, first guess at the structure, which DFT may not use (8 atoms): 12 s on 4 vCPUs (AMD EPYC).", "r²SCAN single point, 3 runs (8 atoms): from 21 s (120 k-points, light settings) to 44 s (120 k-points, spin-polarised, light settings) on 4 vCPUs, summing to 1.8 min.", "r²SCAN relaxation, 2 runs (8 atoms): 13 s (144 k-points, 6 steps) and 17 s (288 k-points, 5 steps) on 16 vCPUs (AMD EPYC).", "r²SCAN single point with band energies (8 atoms, 160 k-points, bands at 160 k-points): 18 s on 16 vCPUs (Intel Xeon).", "Together these used 21 vCPU-minutes."]}}